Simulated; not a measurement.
{"formula": "CoPO4", "space_group": "Pnma", "property": "dielectric response", "method": {"name": "r²SCAN+U (U = 2.3 eV on Co) finite displacements for the vibrations and the Born charges, by forces and Berry phases, and HSE06 perturbation theory for the electronic permittivity, at 0 K, in its magnetic order", "program": "dft", "known_error": "In our tests of this method on magnetic insulators in which HSE06 gave a value, most of them with a U, the electronic permittivity was typically 5% from the measured one (12 crystals, whose mean errors reached 10%), and the static one typically 7% (15, many measured at room temperature, whose mean errors reached 21%)."}, "notes": ["Perturbation theory here doesn't take r²SCAN with spin, so the electronic permittivity is HSE06's, on the same structure.", "The indices and the reflectance, at normal incidence, hold well below the gap and above the vibrations, and the polarisability is by Clausius and Mossotti's relation. A single permittivity is a mean over directions, and the single index and the reflectance follow from the mean electronic permittivity. The principal indices are listed lowest first, and the birefringence is their spread.", "Tensors have x along a and y in the plane of a and b, and a Born tensor is that of the atom at its site's listed position, with a row for each direction of the field. An element's sites are numbered in the structure's order.", "The listed frequencies are harmonic, at Γ and transverse, with each degenerate set given once. Stability away from Γ wasn't calculated.", "The remaining notes are on the crystal's structure and ground state.", "In our tests on oxides, the gap in r²SCAN with a U missed measured ones by 0.5 eV on average, and was about as often too wide as too narrow.", "r²SCAN+U can choose the wrong magnetic order, or give one to a crystal that really has none."], "structure": {"cell": {"a": 9.592, "b": 5.819, "c": 4.8}, "sites": [["Co", "4c", 0.2312, 0.25, 0.0508], ["P", "4c", 0.4079, 0.25, 0.6133], ["O", "4c", 0.066, 0.25, 0.8465], ["O", "4c", 0.3781, 0.25, 0.301], ["O", "8d", 0.161, 0.5434, 0.2651]], "relaxed_in": "r²SCAN+U (U = 2.3 eV on Co)", "starting_structure": "a calculated one from the Materials Project"}, "values": {"static_permittivity": 13.5, "electronic_permittivity": 4.18, "ionic_permittivity": 9.27, "refractive_index": 2.04, "principal_refractive_indices": [1.855, 2.057, 2.207], "birefringence": 0.352, "reflectance_below_the_gap": 0.118, "electronic_polarisability_Å3_per_formula_unit": 8.23, "static_permittivity_tensor": [[16.1, 0, 0], [0, 12.7, 0], [0, 0, 11.5]], "electronic_permittivity_tensor": [[4.87, 0, 0], [0, 3.44, 0], [0, 0, 4.23]], "born_charges_e": [{"site": "Co", "mean": 4.04, "tensor": [[4.72, 0, 1.04], [0, 3.46, 0], [0.31, 0, 3.95]]}, {"site": "P", "mean": 4.77, "tensor": [[6.3, 0, 1.56], [0, 3.18, 0], [-0.7, 0, 4.83]]}, {"site": "O1", "mean": -2.45, "tensor": [[-4.95, 0, -0.53], [0, -1.07, 0], [-0.46, 0, -1.35]]}, {"site": "O2", "mean": -2.24, "tensor": [[-2.4, 0, -1.97], [0, -1.01, 0], [-1.24, 0, -3.32]]}, {"site": "O3", "mean": -2.06, "tensor": [[-1.83, 0.3, -0.32], [0.43, -2.28, -0.25], [-0.65, -0.04, -2.06]]}], "infrared_active_frequencies_cm-1": [162, 174, 188, 240, 241, 267, 304, 306, 313, 331, 386, 388, 491, 498, 500, 563, 589, 615, 648, 946, 951, 961, 977, 1020, 1067, 1169], "permittivity_that_each_adds": [0.25, 2.59, 0.4, 0.75, 0.04, 0.0, 0.1, 0.07, 0.9, 1.56, 0.43, 0.03, 0.13, 0.21, 0.21, 0.03, 0.01, 0.15, 0.08, 0.21, 0.18, 0.04, 0.52, 0.32, 0.06, 0.0], "other_optical_frequencies_cm-1": [75, 98, 150, 155, 161, 167, 175, 185, 193, 197, 215, 230, 231, 233, 245, 301, 305, 306, 311, 323, 339, 368, 377, 387, 415, 453, 468, 491, 545, 551, 579, 582, 629, 656, 955, 958, 963, 967, 967, 974, 1033, 1035, 1062], "highest_polar_longitudinal_frequency_cm-1": 1225}, "ground_state": {"method": "r²SCAN+U", "program": "dft", "energy_above_hull_meV_per_atom": 53, "magnetic_order": "antiferromagnetic", "kind_of_order_is_decided_in_this_method": false}, "notes_on_the_results": {"notes": ["Of the 9.27 that the ions add to the mean permittivity, 2.59 comes from the vibration at 174 cm⁻¹ (kinetic energy 60% Co and 31% O), 1.56 from that at 331 cm⁻¹ (52% O and 46% Co) and 0.90 from that at 313 cm⁻¹ (92% O). The lowest vibration that adds 0.1 or more is at 162 cm⁻¹ (45% O, 32% P and 24% Co), and adds 0.25. The polar vibrations' mean frequency, weighted by what each adds and taken over inverse squares, is 246 cm⁻¹.", "The lowest optical vibration's kinetic energy is 42% O, 38% Co and 19% P, and the highest one's 61% O and 39% P.", "The structure's symmetry forbids piezoelectricity.", "For comparison, the crystal was relaxed again and calculated wholly in PBEsol, with a U of 3.32 eV on Co. Its volume there is 0.9% larger. That gives a mean electronic permittivity of 6.26 and a static one of 16.4, with the lowest vibration at 71 cm⁻¹. That relaxation, and any run in PBEsol with phonons or Berry phases, count in this record's times, but not in its values.", "The remaining notes are on the crystal's structure and ground state.", "Another structure of this formula, one from the Materials Project in space group Cmcm, lies 38 meV per atom below the crystal."]}, "run_times": {"this_property": ["r²SCAN+U finite-difference Γ-point phonons with their ground state (24 atoms, 72 k-points, spin-polarised): 43 min on 16 vCPUs (AMD EPYC).", "r²SCAN+U single point with Berry-phase polarisation, 23 runs (24 atoms, 90 k-points, spin-polarised): 66 s to 3.4 min each on 16 vCPUs (AMD EPYC), summing to 52 min.", "HSE06 single point (24 atoms, 18 k-points, spin-polarised): 2.3 min on 16 vCPUs (AMD EPYC).", "HSE06 DFPT permittivity and Born charges with their ground state (24 atoms, 18 k-points, spin-polarised): 18 min on 32 vCPUs (AMD EPYC).", "PBEsol+U single point, 4 runs (24 atoms, spin-polarised): from 9 s (24 k-points, light settings) to 17 s (36 k-points) on 4 vCPUs (AMD EPYC), summing to 52 s.", "PBEsol+U single point (24 atoms, 144 k-points, spin-polarised): 19 s on 16 vCPUs (AMD EPYC).", "PBEsol+U search for the lowest filling of the orbitals, 2 runs (24 atoms, 12 k-points, spin-polarised, light settings): 11 to 31 s each on 4 vCPUs (AMD EPYC).", "PBEsol+U relaxation (24 atoms, 36 k-points, spin-polarised, 7 steps): 16 s on 16 vCPUs (AMD EPYC).", "PBEsol+U single point with band energies, 2 runs (24 atoms, 144 k-points, spin-polarised): 20 s (bands at 20 k-points) and 32 s (bands at 94 k-points) on 16 vCPUs (AMD EPYC).", "PBEsol+U DFPT Γ-point phonons, permittivity and Born charges with their ground state (24 atoms, 80 k-points, 320-point k-mesh for the field's response in a reduced basis, spin-polarised): 45 min on 16 vCPUs (AMD EPYC).", "Together these used 48 vCPU-hours."]}}